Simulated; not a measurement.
{"series": "Ions by the loss of H from TaH₃₋ₙClₙ, in the gas", "what_changes": "the number of H ligands that Cl replaces, n", "about": "These values are gathered from the members' own records, and the series may have further members that aren't given here. A pair of members is compared in the methods that have both. The methods disagree on it if two put it in opposite orders, each by more than any stated margin, and it's otherwise too close to tell if one is within that margin. Signs are counted likewise. A percentage is null where the mean size is within the margin. Agreement between methods doesn't show that they're right.", "quantities": [{"quantity": "the threshold at 0 K of dissociative attachment, with the electron on what is lost, in eV", "methods_and_checks": ["A threshold is the least energy that an electron has to bring for the parts at rest, with no barrier or resonance calculated, and a negative one means that the step gives out energy. Single points in PySCF, in a triple-zeta basis with diffuse functions (quadruple zeta for CCSD(T)), on ωB97X-D3(BJ) structures, with a shared spin–orbit shift and, unless the value is vertical, zero-point energy. A member may never have been made. Each ion has the lowest form that any start reached. Other isomers weren't searched for, and may lie lower. Thresholds of attachment aren't checked against measurements."], "members": [{"member": "e⁻ + TaH3 → TaH2 + H⁻", "note": "The doublet of TaH2 lies too close to its quartet to be sure of its spin.", "ωB97M-V": 2.45, "PBE0-D3(BJ)": 2.47, "r²SCAN-D4": 2.44, "B2GP-PLYP-D3(BJ)": 2.65, "CCSD(T)": 2.48}, {"member": "e⁻ + TaH2Cl → TaHCl + H⁻", "note": "The doublet of TaHCl lies too close to its quartet to be sure of its spin.", "ωB97M-V": 2.51, "PBE0-D3(BJ)": 2.54, "r²SCAN-D4": 2.52, "B2GP-PLYP-D3(BJ)": 2.68, "CCSD(T)": 2.5}, {"member": "e⁻ + TaHCl2 → TaCl2 + H⁻", "note": "The methods disagree on the spin of TaCl2: the doublet is lower in ωB97M-V, by up to 0.03 eV. The relaxed TaCl2 is taken as the quartet in every method.", "ωB97M-V": 2.39, "PBE0-D3(BJ)": 2.39, "r²SCAN-D4": 2.37, "B2GP-PLYP-D3(BJ)": 2.5, "CCSD(T)": 2.33}], "agreement": {"margin": 0.05, "all methods": {"on_each_member's_sign": {"agree": 3, "disagree": 0}, "on_each_pair's_order": {"agree": 2, "disagree": 0, "too_close_to_tell": 1}}, "PBE0-D3(BJ) against ωB97M-V": {"on_each_member's_sign": {"agree": 3, "disagree": 0}, "on_each_pair's_order": {"agree": 3, "disagree": 0}, "mean_difference": 0.0167, "mean_absolute_difference_as_percent_of_the_mean_size": 0.7, "mean_absolute_difference_in_changes_between_members_as_percent_of_their_mean_size": 25.0}, "r²SCAN-D4 against ωB97M-V": {"on_each_member's_sign": {"agree": 3, "disagree": 0}, "on_each_pair's_order": {"agree": 3, "disagree": 0}, "mean_difference": -0.00667, "mean_absolute_difference_as_percent_of_the_mean_size": 0.5, "mean_absolute_difference_in_changes_between_members_as_percent_of_their_mean_size": 25.0}, "B2GP-PLYP-D3(BJ) against ωB97M-V": {"on_each_member's_sign": {"agree": 3, "disagree": 0}, "on_each_pair's_order": {"agree": 2, "disagree": 0, "too_close_to_tell": 1}, "mean_difference": 0.16, "mean_absolute_difference_as_percent_of_the_mean_size": 6.5, "mean_absolute_difference_in_changes_between_members_as_percent_of_their_mean_size": 75.0}, "CCSD(T) against ωB97M-V": {"on_each_member's_sign": {"agree": 3, "disagree": 0}, "on_each_pair's_order": {"agree": 2, "disagree": 0, "too_close_to_tell": 1}, "mean_difference": -0.0133, "mean_absolute_difference_as_percent_of_the_mean_size": 1.4, "mean_absolute_difference_in_changes_between_members_as_percent_of_their_mean_size": 75.0}}}, {"quantity": "the threshold at 0 K of dissociative ionisation, in eV", "methods_and_checks": ["A threshold is the least energy that an electron has to bring for the parts at rest, with no barrier or resonance calculated, and a negative one means that the step gives out energy. Single points in PySCF, in a triple-zeta basis with diffuse functions (quadruple zeta for CCSD(T)), on ωB97X-D3(BJ) structures, with a shared spin–orbit shift and, unless the value is vertical, zero-point energy. A member may never have been made. Each ion has the lowest form that any start reached. Other isomers weren't searched for, and may lie lower. The check that follows covers only the members that are marked as within it. On 16 measured thresholds of dissociative ionisation (of halomethanes, three hydrides and three carbonyls), ωB97M-V is off by a mean of 0.25 eV (2.1%), which passes the limit of 3% that was set beforehand, as do its trends."], "members": [{"member": "e⁻ + TaH3 → TaH2⁺ + H + 2 e⁻", "ωB97M-V": 10.55, "PBE0-D3(BJ)": 10.52, "r²SCAN-D4": 10.6, "B2GP-PLYP-D3(BJ)": 10.45, "CCSD(T)": 10.55}, {"member": "e⁻ + TaH2Cl → TaHCl⁺ + H + 2 e⁻", "ωB97M-V": 10.71, "PBE0-D3(BJ)": 10.6, "r²SCAN-D4": 10.65, "B2GP-PLYP-D3(BJ)": 10.59, "CCSD(T)": 10.7}, {"member": "e⁻ + TaHCl2 → TaCl2⁺ + H + 2 e⁻", "ωB97M-V": 10.87, "PBE0-D3(BJ)": 10.73, "r²SCAN-D4": 10.74, "B2GP-PLYP-D3(BJ)": 10.72, "CCSD(T)": 10.87}], "agreement": {"margin": 0.05, "all methods": {"on_each_member's_sign": {"agree": 3, "disagree": 0}, "on_each_pair's_order": {"agree": 2, "disagree": 0, "too_close_to_tell": 1}}, "PBE0-D3(BJ) against ωB97M-V": {"on_each_member's_sign": {"agree": 3, "disagree": 0}, "on_each_pair's_order": {"agree": 3, "disagree": 0}, "mean_difference": -0.0933, "mean_absolute_difference_as_percent_of_the_mean_size": 0.9, "mean_absolute_difference_in_changes_between_members_as_percent_of_their_mean_size": 34.4}, "r²SCAN-D4 against ωB97M-V": {"on_each_member's_sign": {"agree": 3, "disagree": 0}, "on_each_pair's_order": {"agree": 2, "disagree": 0, "too_close_to_tell": 1}, "mean_difference": -0.0467, "mean_absolute_difference_as_percent_of_the_mean_size": 0.7, "mean_absolute_difference_in_changes_between_members_as_percent_of_their_mean_size": 56.2}, "B2GP-PLYP-D3(BJ) against ωB97M-V": {"on_each_member's_sign": {"agree": 3, "disagree": 0}, "on_each_pair's_order": {"agree": 3, "disagree": 0}, "mean_difference": -0.123, "mean_absolute_difference_as_percent_of_the_mean_size": 1.2, "mean_absolute_difference_in_changes_between_members_as_percent_of_their_mean_size": 15.6}, "CCSD(T) against ωB97M-V": {"on_each_member's_sign": {"agree": 3, "disagree": 0}, "on_each_pair's_order": {"agree": 3, "disagree": 0}, "mean_difference": -0.00333, "mean_absolute_difference_as_percent_of_the_mean_size": 0.0, "mean_absolute_difference_in_changes_between_members_as_percent_of_their_mean_size": 3.1}}}, {"quantity": "the threshold at 0 K of dissociative attachment, with the electron on what remains, in eV", "methods_and_checks": ["A threshold is the least energy that an electron has to bring for the parts at rest, with no barrier or resonance calculated, and a negative one means that the step gives out energy. Single points in PySCF, in a triple-zeta basis with diffuse functions (quadruple zeta for CCSD(T)), on ωB97X-D3(BJ) structures, with a shared spin–orbit shift and, unless the value is vertical, zero-point energy. A member may never have been made. Each ion has the lowest form that any start reached. Other isomers weren't searched for, and may lie lower. Thresholds of attachment aren't checked against measurements."], "members": [{"member": "e⁻ + TaH3 → TaH2⁻ + H", "note": "The methods disagree on the spin of TaH2⁻: the quintet is lower in PBE0-D3(BJ) and r²SCAN-D4, by up to 0.20 eV. The relaxed TaH2⁻ is taken as the triplet in every method. In the reference determinant of B2GP-PLYP-D3(BJ), TaH2⁻ is a mixture of spins (⟨S²⟩ is 2.36, against 2.00 for a pure triplet), which makes B2GP-PLYP-D3(BJ) less sure.", "ωB97M-V": 2.3, "PBE0-D3(BJ)": 2.26, "r²SCAN-D4": 2.34, "B2GP-PLYP-D3(BJ)": 2.34, "CCSD(T)": 2.14}, {"member": "e⁻ + TaH2Cl → TaHCl⁻ + H", "note": "The methods disagree on the spin of TaHCl⁻: the quintet is lower in PBE0-D3(BJ) and r²SCAN-D4, by up to 0.13 eV. The relaxed TaHCl⁻ is taken as the triplet in every method.", "ωB97M-V": 1.8, "PBE0-D3(BJ)": 1.95, "r²SCAN-D4": 2.11, "B2GP-PLYP-D3(BJ)": 1.8, "CCSD(T)": 1.76}, {"member": "e⁻ + TaHCl2 → TaCl2⁻ + H", "note": "The methods disagree on the spin of TaCl2⁻: the singlet is lower in r²SCAN-D4, by up to 0.10 eV. The relaxed TaCl2⁻ is taken as the triplet in every method.", "ωB97M-V": 1.45, "PBE0-D3(BJ)": 1.63, "r²SCAN-D4": 1.85, "B2GP-PLYP-D3(BJ)": 1.45, "CCSD(T)": 1.43}], "agreement": {"margin": 0.05, "all methods": {"on_each_member's_sign": {"agree": 3, "disagree": 0}, "on_each_pair's_order": {"agree": 3, "disagree": 0}}, "PBE0-D3(BJ) against ωB97M-V": {"on_each_member's_sign": {"agree": 3, "disagree": 0}, "on_each_pair's_order": {"agree": 3, "disagree": 0}, "mean_difference": 0.0967, "mean_absolute_difference_as_percent_of_the_mean_size": 6.7, "mean_absolute_difference_in_changes_between_members_as_percent_of_their_mean_size": 25.9}, "r²SCAN-D4 against ωB97M-V": {"on_each_member's_sign": {"agree": 3, "disagree": 0}, "on_each_pair's_order": {"agree": 3, "disagree": 0}, "mean_difference": 0.25, "mean_absolute_difference_as_percent_of_the_mean_size": 13.5, "mean_absolute_difference_in_changes_between_members_as_percent_of_their_mean_size": 42.4}, "B2GP-PLYP-D3(BJ) against ωB97M-V": {"on_each_member's_sign": {"agree": 3, "disagree": 0}, "on_each_pair's_order": {"agree": 3, "disagree": 0}, "mean_difference": 0.0133, "mean_absolute_difference_as_percent_of_the_mean_size": 0.7, "mean_absolute_difference_in_changes_between_members_as_percent_of_their_mean_size": 4.7}, "CCSD(T) against ωB97M-V": {"on_each_member's_sign": {"agree": 3, "disagree": 0}, "on_each_pair's_order": {"agree": 3, "disagree": 0}, "mean_difference": -0.0733, "mean_absolute_difference_as_percent_of_the_mean_size": 4.0, "mean_absolute_difference_in_changes_between_members_as_percent_of_their_mean_size": 16.5}}}]}